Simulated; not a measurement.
{"title": "The residual resistivity of ZrN (rock salt) with H on sites of N, 12.0 for each 100 of all its sites, which is 24% of its N sites", "composition, at.%": {"Zr": 50.0, "N": 38.0, "H": 12.0}, "the perfect crystal": "ZrN (rock salt), Fm-3m (225)", "series": ["The residual resistivity of ZrN (rock salt) with H on sites of N", "The residual resistivity of ZrN (rock salt) with defects, about 12 for each 100 of all the crystal's sites", "The residual resistivity of nitrides with H on sites of N, about 12 for each 100 of all the crystal's sites"], "method": "The Kubo–Greenwood formula, summed by our own script on the levels and velocities of plane-wave PAW DFT in VASP 6.6.1, in r²SCAN, PBEsol and LDA, all on structures that PBEsol relaxed at 520 eV on 2×2×2 k-points. Each method has one self-consistent run on each cell, on 8 other inequivalent k-points, at 400 eV, with a Gaussian smearing of 0.1 eV and the PBE PAW datasets H, N and Zr_sv. The runs have no spin, and no moments were tried. A periodic cell conducts perfectly by itself, so each one's conductivity, as a mean over directions, was summed with an added scattering rate η of 0.1 to 0.5 eV (a Lorentzian's half width), and fitted to 1/(ρ + aη) + cη. The result is the cells' mean ρ, and the extrapolation is our own. The atoms are at rest, so it leaves out phonons, as well as grain boundaries, surfaces, spin–orbit coupling and localisation beyond the cell.", "structures found by": "Three supercells of different shapes each had 104 Zr and 104 N sites. In each, 25 random N atoms were replaced by H. Each cell was shaken and relaxed on the learned potential PET-MAD, and PBEsol then relaxed its atoms and its cell. The disorder is frozen in, and wasn't annealed. We didn't calculate whether the crystal would hold so much, or would hold it in this form, so a real film may instead have other defects, clusters or a second phase.", "our tests": "We compared about 680 of our results with about 3 defects for each 100 sites, in PBEsol, with the dilute limit by another method and program, which they needn't match exactly. In hosts with ample carriers, about 530 defects with no spin gave a median of 0.99 times that limit, with four fifths between 0.78 and 1.22 times, and all between 0.3 and 2.5. Another 70 weak scatterers, whose limit is under 5 µΩ·cm, gave 0.8 to 2.3 times, and 34 that were run with spin 0.2 to 1.9. In semimetals and other hosts with few carriers, 46 gave 0.1 to 3.3 times. That leaves out the cases that we call unresolved and ten whose guests lay in another place, and no larger amount was compared. The functionals share these errors, so their spread is no bound on them.", "lab check": "This method narrowly passed its lab check on crystals. r²SCAN (or PBEsol, for three with moments) was off by a factor of 1.32 on average, where our limit for passing is 1.35, against the measured residual resistivities of 21 crystals with 2 to 26% of vacancies or solutes. It gave 0.6 to 1.3 times the measured value, but 3.5 times for one nitride whose perfect crystal is unstable. It put in the right order all ten pairs that differ only in amount, and whose measured values differ by over 20%. None had interstitials or exchanged atoms, and none was of NiAl, TiN, Ru, Mo, Rh or Ir.", "results": {"r²SCAN": {"the residual resistivity, in µΩ·cm": 154, "the same from each cell alone, µΩ·cm": [150, 141, 172], "the same from η of 0.2 to 0.6 eV, µΩ·cm": 154, "the same for the perfect crystal, which should give zero, µΩ·cm": 0.1, "states at the Fermi level, per eV and atom": 0.32, "the perfect crystal's states there": 0.31}, "PBEsol": {"the residual resistivity, in µΩ·cm": 149, "the same from each cell alone, µΩ·cm": [145, 135, 168], "the same from η of 0.2 to 0.6 eV, µΩ·cm": 149, "the same for the perfect crystal, which should give zero, µΩ·cm": 0.1, "states at the Fermi level, per eV and atom": 0.35, "the perfect crystal's states there": 0.32}, "LDA": {"the residual resistivity, in µΩ·cm": 149, "the same from each cell alone, µΩ·cm": [144, 134, 168], "the same from η of 0.2 to 0.6 eV, µΩ·cm": 149, "the same for the perfect crystal, which should give zero, µΩ·cm": 0.1, "states at the Fermi level, per eV and atom": 0.35, "the perfect crystal's states there": 0.32}}, "the methods' range, as % of their mean": 3, "the resistivity over the number of defects for each 100 of all the sites, µΩ·cm": {"r²SCAN": 13, "PBEsol": 12, "LDA": 12}, "the relaxed cells, in PBEsol": {"density, g/cm³": 7.18, "the perfect crystal's density, g/cm³": 7.4, "swelling over the perfect crystal with as many sites, % by volume (unsure by 0.5 points or more)": 0.0, "the largest principal strain of any cell against the perfect crystal, at equal volumes, % (unsure by up to 2 points)": 0.2, "rms move of the atoms from their sites, Å": 0.04, "shortest and typical distance from an atom of the first element to the nearest of the second, Å": {"H–H": [3.18, 3.21], "H–N": [3.16, 3.19], "H–Zr": [2.19, 2.25], "N–N": [3.17, 3.19], "N–Zr": [2.19, 2.23], "Zr–Zr": [3.09, 3.14]}}, "the first cell": {"vectors, Å": [[6.84, -9.115, 6.83], [-11.388, -6.832, -0.005], [4.554, -6.839, -11.382]], "atoms, Å": [["H", 9.12, -13.67, -2.3], ["H", 0.0, -18.2, -2.28], ["H", 0.02, -15.96, -4.61], ["H", 6.83, -11.39, -2.28], ["H", -2.29, -15.95, -2.3], ["H", -2.27, -18.23, 0.0], ["H", 2.25, -9.12, -4.56], ["H", 4.54, -6.85, -4.54], ["H", 0.01, -13.65, -2.26], ["H", 4.57, -11.39, -0.03], ["H", 4.57, -13.72, 2.28], ["H", 6.84, -11.38, 2.27], ["H", -2.25, -9.06, -4.55], ["H", 0.01, -9.1, -2.28], ["H", -6.88, -11.39, -2.28], ["H", 2.29, -11.39, 2.32], ["H", 0.04, -4.59, -2.27], ["H", 6.84, -18.26, -4.6], ["H", 9.14, -15.95, -4.55], ["H", -4.58, -6.81, -0.03], ["H", -9.12, -6.83, -0.01], ["H", -4.55, -9.1, 2.31], ["H", -2.28, -15.96, -6.81], ["H", -2.29, -13.68, -9.11], ["H", 0.01, -11.41, -9.08], ["N", -2.27, -18.24, -4.58], ["N", -2.29, -9.11, -9.08], ["N", 6.81, -15.95, -2.25], ["N", 2.29, -11.4, -6.84], ["N", 4.56, -9.13, -6.84], ["N", -4.56, -13.65, -6.83], ["N", 2.29, -13.67, -4.57], ["N", 4.57, -11.41, -4.57], ["N", -4.53, -15.95, -4.57], ["N", 2.29, -15.96, -2.25], ["N", 4.55, -13.69, -2.27], ["N", -4.56, -9.11, -6.82], ["N", 4.56, -15.94, 0.0], ["N", 6.85, -13.69, -0.01], ["N", -2.3, -11.4, -6.83], ["N", 0.0, -9.1, -6.83], ["N", 2.27, -6.83, -6.83], ["N", -6.82, -11.41, -6.83], ["N", -2.28, -13.65, -4.58], ["N", 0.0, -11.42, -4.57], ["N", -4.55, -11.4, -4.57], ["N", 2.27, -11.39, -2.29], ["N", 4.56, -9.1, -2.27], ["N", -4.53, -13.67, -2.28], ["N", 0.02, -15.95, 0.03], ["N", 2.28, -13.68, -0.01], ["N", -4.55, -15.93, 0.0], ["N", -4.56, -6.81, -4.56], ["N", -2.25, -15.93, 2.29], ["N", 0.0, -6.81, -4.57], ["N", 2.27, -4.57, -4.56], ["N", -6.83, -9.11, -4.56], ["N", -2.28, -11.41, -2.28], ["N", 2.28, -6.82, -2.27], ["N", -2.28, -13.66, 0.02], ["N", -0.02, -11.4, -0.02], ["N", 2.28, -9.1, -0.02], ["N", 4.55, -6.85, 0.0], ["N", -4.54, -11.42, -0.01], ["N", 0.01, -13.68, 2.28], ["N", 4.56, -9.1, 2.28], ["N", -4.54, -13.67, 2.28], ["N", -6.83, -6.82, -2.28], ["N", 2.28, -13.68, 4.56], ["N", 4.56, -11.39, 4.56], ["N", -4.56, -15.92, 4.56], ["N", -4.54, -9.13, -2.28], ["N", -2.27, -6.83, -2.27], ["N", -9.1, -9.11, -2.26], ["N", -2.27, -9.12, -0.01], ["N", 0.01, -6.83, 0.0], ["N", 2.29, -4.57, 0.01], ["N", -6.84, -9.12, -0.02], ["N", -2.27, -11.4, 2.27], ["N", -0.02, -9.1, 2.28], ["N", 2.27, -6.84, 2.27], ["N", -6.84, -11.41, 2.27], ["N", -2.27, -13.66, 4.54], ["N", -0.01, -11.41, 4.56], ["N", 2.26, -9.1, 4.54], ["N", 4.56, -6.82, 4.54], ["N", 0.01, -18.26, -6.83], ["N", -6.85, -4.55, -0.02], ["N", 0.02, -20.51, -4.56], ["N", -2.28, -4.56, 0.0], ["N", -0.01, -2.27, 0.02], ["N", -2.26, -6.83, 2.28], ["N", 0.01, -4.57, 2.28], ["N", -4.57, -15.97, -9.13], ["N", 2.29, -15.94, -6.83], ["N", 4.55, -13.68, -6.83], ["N", 6.83, -11.41, -6.84], ["N", 2.3, -18.24, -4.56], ["N", 4.54, -15.94, -4.56], ["N", 6.81, -13.65, -4.56], ["N", 2.29, -9.13, -9.08], ["N", 4.56, -6.84, -9.08], ["N", -4.56, -11.4, -9.09], ["N", 0.01, -13.65, -6.82], ["Zr", 6.85, -13.69, -6.81], ["Zr", 2.29, -20.48, -4.55], ["Zr", 4.52, -18.25, -4.56], ["Zr", 6.8, -15.89, -4.55], ["Zr", 9.1, -13.64, -4.59], ["Zr", 0.04, -13.67, -9.07], ["Zr", 2.31, -11.39, -9.12], ["Zr", 4.56, -9.11, -9.12], ["Zr", -2.26, -18.24, -6.83], ["Zr", 0.03, -15.96, -6.85], ["Zr", 2.25, -13.68, -6.84], ["Zr", 4.56, -11.38, -6.8], ["Zr", 0.0, -18.29, -4.6], ["Zr", 2.3, -15.95, -4.53], ["Zr", 4.56, -13.66, -4.55], ["Zr", 6.86, -11.39, -4.6], ["Zr", 0.02, -20.57, -2.28], ["Zr", 2.33, -18.24, -2.29], ["Zr", 4.55, -15.96, -2.28], ["Zr", 6.81, -13.72, -2.28], ["Zr", -4.59, -13.68, -9.06], ["Zr", -2.31, -11.33, -9.13], ["Zr", 0.02, -9.05, -9.06], ["Zr", 2.25, -6.92, -9.09], ["Zr", -4.6, -15.93, -6.84], ["Zr", -2.26, -13.63, -6.8], ["Zr", 0.0, -11.38, -6.79], ["Zr", 2.29, -9.12, -6.86], ["Zr", 4.54, -6.84, -6.87], ["Zr", -2.3, -15.97, -4.55], ["Zr", 0.0, -13.66, -4.6], ["Zr", 2.27, -11.44, -4.54], ["Zr", 4.64, -9.17, -4.55], ["Zr", -2.25, -18.21, -2.33], ["Zr", 0.03, -15.99, -2.19], ["Zr", 2.31, -13.67, -2.27], ["Zr", 4.5, -11.38, -2.34], ["Zr", 0.04, -18.24, 0.05], ["Zr", 2.27, -15.93, 0.01], ["Zr", 4.56, -13.69, -0.06], ["Zr", 6.86, -11.39, -0.03], ["Zr", -4.56, -11.41, -6.83], ["Zr", -2.28, -9.13, -6.87], ["Zr", 0.01, -6.81, -6.82], ["Zr", 2.28, -4.6, -6.77], ["Zr", -4.48, -13.68, -4.56], ["Zr", -2.27, -11.45, -4.55], ["Zr", -0.01, -9.12, -4.6], ["Zr", 2.23, -6.79, -4.52], ["Zr", -4.59, -15.91, -2.27], ["Zr", -2.3, -13.65, -2.27], ["Zr", 0.0, -11.38, -2.29], ["Zr", 2.33, -9.11, -2.24], ["Zr", 4.56, -6.88, -2.25], ["Zr", -2.27, -15.92, 0.06], ["Zr", 0.02, -13.67, 0.03], ["Zr", 2.21, -11.39, -0.08], ["Zr", 4.57, -9.09, 0.0], ["Zr", -2.24, -18.23, 2.37], ["Zr", 0.0, -15.95, 2.26], ["Zr", 2.26, -13.67, 2.26], ["Zr", 4.59, -11.35, 2.34], ["Zr", -6.83, -11.33, -4.61], ["Zr", -4.61, -9.12, -4.53], ["Zr", -2.27, -6.85, -4.53], ["Zr", 0.03, -4.56, -4.62], ["Zr", -4.49, -11.38, -2.29], ["Zr", -2.32, -9.1, -2.24], ["Zr", -0.02, -6.83, -2.3], ["Zr", 2.26, -4.54, -2.28], ["Zr", -4.54, -13.69, -0.02], ["Zr", -2.27, -11.38, -0.02], ["Zr", 0.0, -9.12, 0.04], ["Zr", 2.27, -6.85, -0.05], ["Zr", -4.54, -15.94, 2.25], ["Zr", -2.26, -13.67, 2.27], ["Zr", -0.03, -11.38, 2.27], ["Zr", 2.29, -9.11, 2.26], ["Zr", 4.56, -6.85, 2.28], ["Zr", -2.29, -15.96, 4.5], ["Zr", 0.03, -13.67, 4.58], ["Zr", 2.28, -11.37, 4.56], ["Zr", 4.55, -9.15, 4.5], ["Zr", -6.83, -9.04, -2.24], ["Zr", -4.52, -6.85, -2.33], ["Zr", -2.35, -4.54, -2.23], ["Zr", -0.01, -2.21, -2.21], ["Zr", -6.81, -11.37, 0.05], ["Zr", -4.56, -9.16, -0.06], ["Zr", -2.22, -6.84, -0.02], ["Zr", 0.0, -4.56, 0.03], ["Zr", -4.57, -11.4, 2.27], ["Zr", -2.24, -9.11, 2.26], ["Zr", -0.02, -6.85, 2.27], ["Zr", 2.3, -4.54, 2.27], ["Zr", -4.56, -13.68, 4.58], ["Zr", -2.29, -11.37, 4.56], ["Zr", 0.02, -9.13, 4.55], ["Zr", -9.11, -9.16, -0.02], ["Zr", -6.8, -6.83, -0.03], ["Zr", -4.56, -4.58, -0.04], ["Zr", -2.25, -2.34, -0.01], ["Zr", 11.37, -15.94, -4.54], ["Zr", -6.87, -9.14, 2.2]]}, "run_times": ["relaxations with the learned potential PET-MAD, and not DFT, 4 runs (208 atoms): 21 to 28 s each on 4 vCPUs (AMD EPYC).", "PBEsol relaxation, in VASP, 4 runs (208 atoms): 1,912 to 5,084 s each on 32 vCPUs (AMD EPYC, Intel Xeon).", "r²SCAN single point with optical matrix elements, in VASP, 6 runs (208 atoms): 1,809 to 4,854 s each on 32 vCPUs (AMD EPYC, Intel Xeon).", "PBEsol single point with optical matrix elements, in VASP, 6 runs (208 atoms): 1,784 to 2,815 s each on 32 vCPUs (AMD EPYC, Intel Xeon).", "LDA single point with optical matrix elements, in VASP, 6 runs (208 atoms): 1,547 to 2,506 s each on 32 vCPUs (AMD EPYC, Intel Xeon)."]}